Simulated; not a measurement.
{"formula": "Ba5GaI5", "space_group": "C2/m", "property": "relaxed structure and formation energy", "method": {"name": "r²SCAN+rVV10", "program": "our DFT code", "known_error": "On compounds with a large volume per atom in our tests, it missed measured formation enthalpies by 0.06 eV per atom and volumes by 1.7% on average. Its competing phases and elements may have used any of our builds. Put on one zero, their energies agreed within 0.13 meV per atom in nine of ten, but about one magnetic run in fifty ended in another state."}, "notes": ["A learned potential took the relaxation's first steps, and DFT finished it. No distortion of lower symmetry was looked for, except any that an order of spins or orbitals brings, so the crystal may be unstable against one.", "The values with spin–orbit coupling rest on a further run, with no atom moved. All the others leave it out. In our tests on six compounds, our DFT code and VASP differed by 0.01 eV per atom on average in the coupling's effect on the formation energy.", "The hull is built from a list of measured and predicted phases of these elements, in the same method. Most of those were relaxed by a learned potential and then loosely by DFT, which in a few left the potential's cell as it was.", "A label such as Ba1 counts that element's sites, in the structure's order.", "The formation energy is relative to bcc Ba, α-Ga and solid I₂.", "Our list of phases has no other structure of this formula, so none was compared."], "caution": "Some of these results are doubtful; see the notes after them.", "structure": {"cell": {"a": 15.846, "b": 6.944, "c": 9.948, "beta": 109.11}, "sites": [["Ba", "2a", 0, 0, 0], ["Ba", "4i", 0.3481, 0, 0.6889], ["Ba", "4i", 0.3482, 0, 0.1545], ["Ga", "2b", 0, 0.5, 0], ["I", "2d", 0, 0.5, 0.5], ["I", "4i", 0.1664, 0, 0.8238], ["I", "4i", 0.1834, 0, 0.338]], "relaxed_in": "r²SCAN+rVV10", "before_relaxation": {"source": "a calculated one from the Alexandria database", "space_group": "C2/m", "cell": {"a": 16.465, "b": 7.008, "c": 10.131, "beta": 108.79}, "sites": [["Ba", "2a", 0, 0, 0], ["Ba", "4i", 0.351, 0, 0.694], ["Ba", "4i", 0.3551, 0, 0.1571], ["Ga", "2b", 0, 0.5, 0], ["I", "2d", 0, 0.5, 0.5], ["I", "4i", 0.1748, 0, 0.8395], ["I", "4i", 0.1904, 0, 0.3339]]}}, "values": {"formation_energy_eV_per_atom": -1.536, "energy_above_hull_meV_per_atom": 29, "cohesive_energy_eV_per_atom": 3.48, "band_gap_eV": 0.0, "states_at_fermi_level_per_eV_per_atom": 0.21, "unenhanced_sommerfeld_coefficient_mJ_per_K2_per_mol_of_atoms": 0.51, "density_g_per_cm3": 4.47, "volume_Å3_per_atom": 47.01, "magnetic_order": "none", "formation_energy_with_spin_orbit_eV_per_atom": -1.524, "band_gap_with_spin_orbit_eV": 0.0, "states_at_fermi_level_with_spin_orbit_per_eV_per_atom": 0.21, "dimensions_of_bonding": 3, "is_polar": false, "nearest_neighbours_Å": {"Ba–Ga": 3.24, "Ba–I": 3.49}, "neighbours": {"Ba1": "2 Ga at 3.47 Å and 4 I (2 at 3.61 and 2 at 3.65 Å)", "Ba2 and Ba3": "1 Ga at 3.24 to 3.25 Å and 5 I at 3.49 to 3.64 Å", "Ga": "6 Ba (2 at 3.24, 2 at 3.25 and 2 at 3.47 Å) [octahedron]", "I1": "4 Ba (2 at 3.49 and 2 at 3.50 Å)", "I2": "5 Ba at 3.49 to 3.61 Å", "I3": "5 Ba at 3.51 to 3.65 Å"}, "lowest_mixture_of_other_formulas": [{"formula": "Ba6GaI5", "space_group": "C2/m", "share_of_atoms": 0.694, "formation_energy_eV_per_atom": -1.452, "structure_is_from": "Alexandria"}, {"formula": "BaI2", "space_group": "Pnma", "share_of_atoms": 0.223, "formation_energy_eV_per_atom": -2.096, "structure_is_from": "the Materials Project"}, {"formula": "Ba2Ga2I", "space_group": "P6_3/mmc", "share_of_atoms": 0.083, "formation_energy_eV_per_atom": -1.084, "structure_is_from": "OQMD"}], "energy_above_that_mixture_meV_per_atom": 29}, "notes_on_the_results": {"notes": ["The states at the Fermi level are averaged over about 0.1 eV. Its bands overlap so little that this average may be what gives it most of them, so they and the Sommerfeld coefficient are only rough.", "Through its 4 I, Ba1 shares edges with 2 Ba, and corners with 12 Ba (Ba–I–Ba 83 to 174°). Through its 5 I, Ba2 shares edges with 5 Ba, and corners with 9 Ba (Ba–I–Ba 81 to 180°). Through its 5 I, Ba3 shares edges with 6 Ba, and corners with 7 Ba (Ba–I–Ba 81 to 180°). That count leaves out Ga.", "No moments survive from a start with parallel spins.", "It has no gap, as the valence and conduction bands overlap, by at least 0.08 eV.", "With spin–orbit coupling it has no gap, as the valence and conduction bands overlap by at least 0.08 eV. Without it there is none, as they overlap by at least 0.08 eV. The two overlaps come from different k-points, so a change in them needn't all be the coupling's."]}, "run_times": {"relaxation_and_ground_state": ["The learned potential PET-MAD, first guess at the structure, which DFT may not use (11 atoms): 44 s on 4 vCPUs (Intel Xeon).", "Our DFT code, r²SCAN+rVV10 single point (11 atoms, 30 k-points, spin-polarised): 11 s on 16 vCPUs (AMD EPYC).", "Our DFT code, r²SCAN+rVV10 single point, 2 runs (11 atoms, 36 k-points, light settings): 12 s and 13 s (spin-polarised) on 4 vCPUs.", "Our DFT code, r²SCAN+rVV10 relaxation, 2 runs (11 atoms): 13 s (72 k-points, 6 steps) and 38 s (200 k-points, 2 steps) on 16 vCPUs (AMD EPYC).", "Our DFT code, r²SCAN+rVV10 single point with band energies (11 atoms, 100 k-points, bands at 154 k-points): 4 s on one H100 GPU.", "Our DFT code, r²SCAN+rVV10 single point with band energies, 2 runs (11 atoms, 100 k-points): 27 s (bands at 39 k-points) and 29 s (bands at 41 k-points) on 4 vCPUs (AMD EPYC 9R45).", "Our DFT code, r²SCAN+rVV10 single point with density of states (11 atoms, 36 k-points, 288-point k-mesh for the density of states): 25 s on 4 vCPUs (Intel Xeon 6975P-C).", "Our DFT code, r²SCAN+rVV10+SOC single point with density of states (11 atoms, 36 k-points, 288-point k-mesh for the density of states): 36 s on 16 vCPUs (AMD EPYC).", "Our DFT code, r²SCAN+rVV10+SOC single point with band energies (11 atoms, 36 k-points, bands at 13 k-points): 2.2 min on 4 vCPUs (Intel Xeon Platinum 8375C).", "Together these used 45 vCPU-minutes and 4 s of an H100."]}}